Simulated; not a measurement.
{"formula": "Ca3CdS4", "space_group": "P4/mmm", "property": "spin–orbit splittings at the band edges", "method": {"name": "r²SCAN with spin–orbit coupling", "program": "dft", "known_error": "In our tests on 11 semiconductors with no atom heavier than tellurium, r²SCAN's split-off energies were typically 5% under the measured ones (in Carrier and Wei, arXiv:cond-mat/0403409), while its gaps are usually too narrow, and its spin splittings have had only one test against measurement (Sakano et al., arXiv:1205.3005)."}, "notes": ["The bands, and so the gap, were made self-consistent with spin–orbit coupling, with no atom moved.", "The crystal has an inversion, which with time reversal keeps every level twofold, so no band's spins are split.", "The remaining notes are on the crystal's structure and ground state.", "The gap in r²SCAN is typically 20 to 30% too narrow, by our tests."], "values": {"r²SCAN_gap_without_the_coupling_eV": 2.11, "r²SCAN_gap_with_the_coupling_eV": 2.11, "valence_top_at": "X", "conduction_bottom_at": "Γ", "valence_spin_splitting_meV": 0, "valence_spin_splitting_coefficient_α_eV_Å": 0, "conduction_spin_splitting_meV": 0, "conduction_spin_splitting_coefficient_α_eV_Å": 0}, "structure": {"cell": {"a": 3.992, "c": 11.254}, "sites": [["Ca", "1a", 0, 0, 0], ["Ca", "2h", 0.5, 0.5, 0.2545], ["Cd", "1b", 0, 0, 0.5], ["S", "1c", 0.5, 0.5, 0], ["S", "1d", 0.5, 0.5, 0.5], ["S", "2g", 0, 0, 0.2549]], "relaxed_in": "r²SCAN", "starting_structure": "a calculated one from the Alexandria database"}, "ground_state": {"method": "r²SCAN", "program": "dft", "energy_above_hull_meV_per_atom": 34, "magnetic_order": "none"}, "notes_on_the_results": {"notes": ["Without the coupling, neither edge is a threefold level that lies clear of the other bands, so no split-off energy is given."]}, "run_times": {"this_property": ["r²SCAN+SOC single point with band energies (8 atoms, 50 k-points, with a search for the band edges over many further k-points): 6 s on 16 vCPUs (Intel Xeon)."]}}